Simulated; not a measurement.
{"formula": "AuSbSe", "space_group": "Pca2_1", "property": "electric field gradients and quadrupole couplings", "method": {"name": "r²SCAN+rVV10", "program": "dft", "known_error": "These runs use's own PAW data, which differ from the ground state's."}, "notes": ["The gradients are for atoms at rest. Vzz is the tensor's principal value of largest size. A coupling is the size of eQVzz/h, for the isotope's tabulated quadrupole moment Q (Stone, IAEA, INDC(NDS)-0833, 2021).", "Spin–orbit coupling is left out, which can move the gradients at and beside Au and Sb. In our tests it moved some heavy elements' by next to nothing, and Bi's in Bi₂Se₃ by over half.", "The remaining notes are on the crystal's structure and ground state.", "Without spin–orbit coupling, a narrow gap in r²SCAN+rVV10 of a compound of Sb, Te, Hg or Tl can be too wide as well as too narrow."], "caution": "The crystal's structure or ground state is in some doubt; see the notes after the results.", "values": {"sites": {"Au": {"Vzz_1e21_V_per_m2": 24.6, "asymmetry": 0.26, "Vzz_axis": "at 89° to its shortest bond (to Se)", "isotope": "197Au", "quadrupole_coupling_size_MHz": 325, "highest_NQR_line_MHz": 164}, "Sb": {"Vzz_1e21_V_per_m2": 26.4, "asymmetry": 0.48, "isotope": "121Sb", "quadrupole_coupling_size_MHz": 347, "highest_NQR_line_MHz": 100}, "Se": {"Vzz_1e21_V_per_m2": -15.7, "asymmetry": 0.63}}}, "structure": {"cell": {"a": 8.351, "b": 6.231, "c": 6.003}, "sites": [["Au", "4a", 0.0037, 0.2469, 0], ["Sb", "4a", 0.1064, 0.3674, 0.4002], ["Se", "4a", 0.1006, 0.8681, 0.1133]], "relaxed_in": "r²SCAN+rVV10", "starting_structure": "a calculated one from the Alexandria database"}, "ground_state": {"method": "r²SCAN+rVV10", "program": "dft", "energy_above_hull_meV_per_atom": 31, "magnetic_order": "none"}, "notes_on_the_results": {"notes": ["By Löwdin's projections in the DFT code, Au's d orbitals hold 9.57 electrons, and dxy + dx²−y² − (dxz + dyz)/2 − dz² is −0.26, with z along the axis of Vzz. These counts move charge from anions to cations, so they compare only between sites with like neighbours, and to about 0.03 electron. A positive imbalance makes Vzz more positive, but uneven p orbitals, which aren't counted, often outweigh it.", "The gradient at Au is less sure than the known error says. Those of linear gold(I) were 11 to 38% too small, and those of square-planar gold(III) up to 1.9 mm/s off, most of all where the measured one is near zero.", "The remaining notes are on the crystal's structure and ground state.", "Another structure of this formula, one built by analogy with a form of AuSbTe, in space group C2/c, lies 30 meV per atom below the crystal."]}, "run_times": {"this_property": ["r²SCAN+rVV10 single point with electric field gradients (12 atoms, 108 k-points): 53 s on 4 vCPUs (Intel Xeon).", "r²SCAN+rVV10 single point (12 atoms, 108 k-points): 37 s on 4 vCPUs (AMD EPYC).", "Together these used 6.0 vCPU-minutes."]}}